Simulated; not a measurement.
{"material": "amorphous SiO₂/largely crystalline HfO₂ with an oxide layer of 50% Nb and 50% W", "family": "dipole layers between amorphous silica and largely crystalline hafnia", "design": {"dopant": "W", "codopant": "Nb", "share": 50}, "added_cations_1e14_per_cm2": {"Nb": 3.63, "W": 3.63}, "method": "Learned potentials made this structure. NEP89 quenched the two films, and PET-MAD relaxed them, and then, with every mass set to 25 u, melted the middle of the stack at 5000 K, held it at 3200 K for 4.5 ps, cooled it to 1400 K in 9 ps and then to 100 K, and relaxed it. r²SCAN at 500 eV (PAW, Γ point, dipole correction) then relaxed it for up to 12 steps, towards 0.12 eV/Å. Atoms tagged 0 stayed where the potentials put them, and those tagged 2 moved as one body. The undoped stacks' and crystalline oxides' values were calculated beforehand in the DFT code, with the same PAW files. A threshold shift is the vacuum step of a blank, which is the same stack with a layer of HfO₂, less this stack's.", "check_against_measurements": "This method missed its check: for six elements, differences between mean shifts were 0.32 V off, where 0.25 was allowed and predicting no change gives 0.44. That supports a large change's direction, and not its size. The other quantities are unchecked. No measured shift was compared for Nb. No measured shift was compared for W.", "limits": "There is no silicon channel, gate metal or fixed charge, and the layer was put at the interface by hand. The potentials have no explicit long-range electrostatics. PET-MAD's energies favour large dipoles more than r²SCAN's do, so it probably exaggerates differences between layers. The slab's free faces can set its gap. The melt's height is fixed by an assumed volume for each oxide, which the added thickness mostly repeats.", "note": "This is one small glass. Its step scatters from glass to glass by 0.6 to 1.2 V, depending on the layer, so only the mean of many is a prediction. A state's shares are as the DFT code divides it among the atoms, and another division would give other shares.", "zero_of_the_shifts": "The blank only adds HfO₂ to HfO₂, which should shift nothing, yet its vacuum step lies 0.26 ± 0.05 V from that of the stack with no layer, for an unknown cause. So the zero of these shifts is unsure by about that much, and those from the blank were mostly more negative than the measured ones. This layer's mean shift is negative from the blank and positive from the stack with no layer, so the calculation doesn't show which way it moves a threshold.", "threshold_shift_of_all_cells_V": {"mean": -0.251, "standard_error": 0.067, "cells": 125, "mean_from_the_stack_with_no_layer": 0.015}, "r2SCAN": {"vacuum_step_hafnia_less_silica_eV": -1.863, "slab_gap_eV": 2.733, "highest_filled_state_shares": {"O": 0.94, "Si": 0.0, "Hf": 0.06, "Nb": 0.0, "W": 0.0}, "lowest_empty_state_shares": {"O": 0.35, "Si": 0.0, "Hf": 0.03, "Nb": 0.33, "W": 0.3}, "threshold_shift_V": -0.081, "largest_force_left_eV_per_angstrom": 0.087, "dopants": {"Nb": {"effective_coordination_number": 4.68, "oxygen_bond_angstrom": 1.923, "share_of_its_oxygens_on_Si": 0.16, "share_of_its_oxygens_on_Hf": 0.47}, "W": {"effective_coordination_number": 4.7, "oxygen_bond_angstrom": 1.856, "share_of_its_oxygens_on_Si": 0.05, "share_of_its_oxygens_on_Hf": 0.58}}, "Si_O_Si_bridges": 45, "oxygens_on_one_Si": 6, "O_O_bonds": 0}, "structure_from_the_learned_potentials": {"cell_angstrom": [10.5, 10.5, 30.0], "elements": "O O O O O Si Si O Si Si Si Si O O O O O O Si O O O Si O Si Si O Si Si O O O O O O Si O O O O Si O O O O Si Si Si O O O Si Si Si O O O O O O O Si O O O Si O O Si Si O O Hf Hf O Hf Hf O Hf O O O O O Hf O O O O Hf O O Hf Hf Hf Hf Hf O Hf O O Hf Hf O O O O O O O O Hf O O Hf O Hf O O O O O Hf O O Hf O O O O O Hf O O O O Hf O Hf O O O Hf O O O O O O Nb O O O Nb O Nb O Nb W O O W W O O O O O O W O O O O", "tags": "111000101010110100111100010011000101110011101011010100111101110001110000212121122211121111122121111122212111222222222221211111122122211121121222111111111111111111111111111111", "positions_angstrom": [[8.156, 0.236, 10.193], [1.598, 7.583, 9.796], [8.931, 8.95, 12.016], [3.056, 2.138, 5.131], [9.836, 2.84, 7.424], [6.588, 8.017, 8.381], [10.129, 8.228, 11.172], [6.633, 6.939, 7.176], [2.925, 8.259, 9.216], [5.746, 5.693, 6.688], [5.251, 3.592, 11.132], [9.728, 3.36, 5.87], [10.105, 9.112, 9.776], [5.593, 0.864, 14.199], [7.892, 8.933, 8.226], [2.389, 0.538, 10.844], [4.562, 0.267, 6.298], [6.863, 2.815, 7.364], [6.276, 6.488, 11.257], [3.732, 3.888, 11.634], [5.991, 2.727, 12.285], [6.55, 7.35, 9.884], [1.737, 2.535, 5.965], [1.404, 1.349, 7.041], [3.181, 6.99, 6.544], [0.799, 6.17, 9.852], [0.522, 5.616, 8.373], [4.098, 9.515, 7.165], [8.74, 0.056, 11.708], [3.198, 9.697, 12.839], [2.936, 9.624, 8.317], [5.341, 8.984, 8.054], [10.031, 4.957, 5.995], [10.247, 0.706, 11.804], [1.696, 6.51, 6.143], [1.007, 1.381, 11.011], [3.784, 8.814, 10.471], [7.39, 6.462, 12.462], [3.284, 7.019, 8.179], [5.412, 4.876, 8.05], [3.662, 10.164, 11.369], [0.519, 1.752, 9.521], [6.074, 4.939, 10.852], [1.871, 3.975, 6.733], [1.695, 4.789, 13.258], [6.883, 3.196, 5.769], [2.06, 8.627, 13.233], [2.142, 4.121, 11.848], [3.531, 8.483, 6.042], [1.25, 9.523, 14.336], [0.426, 2.668, 5.009], [4.572, 7.12, 13.54], [5.512, 3.273, 8.164], [0.095, 1.511, 7.996], [9.978, 6.667, 10.693], [7.664, 6.963, 15.569], [1.629, 5.055, 10.64], [0.936, 8.289, 12.141], [6.562, 4.777, 5.64], [5.08, 0.41, 11.577], [7.62, 0.696, 12.647], [8.89, 9.89, 9.02], [9.449, 0.382, 7.899], [4.343, 6.039, 5.964], [8.344, 2.953, 5.161], [6.052, 1.149, 12.697], [5.337, 2.812, 9.7], [4.889, 6.982, 11.949], [0.892, 5.282, 6.835], [4.426, 1.811, 5.922], [4.299, 2.592, 7.345], [5.72, 2.302, 5.074], [7.282, 1.785, 24.561], [0.303, 2.696, 20.837], [2.029, 0.642, 24.98], [0.181, 8.056, 20.907], [3.781, 1.792, 24.561], [9.163, 9.344, 21.357], [4.968, 9.936, 15.438], [2.026, 5.895, 24.988], [0.278, 3.045, 22.982], [9.029, 8.335, 24.93], [5.68, 6.906, 20.763], [0.175, 6.599, 19.283], [3.961, 3.048, 20.822], [5.533, 0.641, 24.984], [9.078, 3.137, 17.466], [0.611, 3.984, 19.195], [4.98, 4.053, 17.039], [7.408, 2.178, 21.008], [9.242, 1.636, 21.312], [0.276, 5.57, 23.174], [3.776, 7.045, 24.558], [1.863, 0.127, 19.632], [9.029, 9.703, 23.452], [4.156, 2.099, 17.103], [7.334, 8.673, 20.797], [5.605, 4.268, 21.339], [7.213, 5.355, 20.384], [7.393, 4.311, 15.632], [9.026, 5.893, 24.991], [0.278, 1.788, 24.561], [5.53, 9.706, 23.455], [5.381, 1.609, 21.116], [5.528, 5.897, 24.988], [5.449, 9.445, 21.349], [2.151, 6.908, 20.908], [2.032, 4.24, 21.333], [7.281, 0.32, 23.163], [5.528, 3.084, 24.935], [9.03, 3.08, 24.944], [2.028, 9.709, 23.452], [2.025, 8.336, 24.924], [0.278, 8.296, 22.971], [7.279, 7.042, 24.56], [0.278, 0.323, 23.166], [9.028, 4.452, 23.469], [7.288, 3.043, 22.982], [5.525, 8.338, 24.93], [3.66, 9.454, 19.543], [3.779, 8.297, 22.972], [7.238, 5.561, 18.217], [0.702, 2.52, 17.459], [0.556, 9.035, 19.196], [2.162, 1.715, 20.899], [5.331, 0.208, 19.449], [3.58, 4.688, 19.311], [7.283, 8.292, 22.974], [3.778, 5.57, 23.175], [3.189, 9.148, 16.102], [3.782, 0.323, 23.168], [5.529, 4.458, 23.466], [2.03, 3.083, 24.936], [7.258, 0.29, 20.002], [8.433, 6.993, 20.594], [4.998, 0.248, 17.399], [0.277, 7.044, 24.558], [6.425, 8.572, 18.913], [4.006, 7.98, 20.926], [9.027, 0.636, 24.982], [0.285, 6.547, 16.327], [7.28, 5.569, 23.174], [2.026, 4.456, 23.464], [3.78, 3.045, 22.979], [5.422, 5.858, 14.204], [0.482, 1.156, 15.964], [2.9, 7.287, 13.657], [3.272, 1.087, 15.41], [1.368, 2.712, 11.826], [7.401, 5.763, 14.308], [7.153, 3.392, 19.374], [0.699, 9.13, 16.797], [0.418, 3.776, 15.72], [6.734, 7.557, 17.368], [6.522, 9.003, 16.344], [1.822, 5.391, 19.72], [6.483, 2.192, 17.089], [0.645, 5.238, 14.79], [0.065, 7.713, 17.704], [4.174, 1.955, 19.084], [5.2, 8.44, 14.171], [1.864, 10.425, 15.854], [3.638, 5.335, 17.181], [8.749, 4.275, 21.285], [4.945, 6.665, 17.166], [2.367, 6.425, 18.101], [1.782, 9.441, 21.356], [2.265, 0.8, 17.683], [9.454, 5.48, 14.073], [7.395, 3.666, 17.402], [2.789, 5.491, 15.663], [0.3, 1.438, 19.161], [2.542, 3.44, 17.263], [8.828, 7.952, 17.725]]}, "structure_after_r2SCAN": {"cell_angstrom": [10.5, 10.5, 30.0], "elements": "O O O O O Si Si O Si Si Si Si O O O O O O Si O O O Si O Si Si O Si Si O O O O O O Si O O O O Si O O O O Si Si Si O O O Si Si Si O O O O O O O Si O O O Si O O Si Si O O Hf Hf O Hf Hf O Hf O O O O O Hf O O O O Hf O O Hf Hf Hf Hf Hf O Hf O O Hf Hf O O O O O O O O Hf O O Hf O Hf O O O O O Hf O O Hf O O O O O Hf O O O O Hf O Hf O O O Hf O O O O O O Nb O O O Nb O Nb O Nb W O O W W O O O O O O W O O O O", "tags": "111000101010110100111100010011000101110011101011010100111101110001110000212121122211121111122121111122212111222222222221211111122122211121121222111111111111111111111111111111", "positions_angstrom": [[8.133, 0.238, 10.183], [1.588, 7.583, 9.795], [8.886, 8.956, 12.0], [3.056, 2.138, 5.131], [9.836, 2.84, 7.424], [6.588, 8.017, 8.381], [10.092, 8.237, 11.164], [6.633, 6.939, 7.176], [2.914, 8.259, 9.213], [5.746, 5.693, 6.688], [5.202, 3.613, 11.143], [9.728, 3.36, 5.87], [10.101, 9.129, 9.777], [5.513, 0.883, 14.199], [7.892, 8.933, 8.226], [2.335, 0.531, 10.844], [4.562, 0.267, 6.298], [6.863, 2.815, 7.364], [6.218, 6.533, 11.278], [3.68, 3.89, 11.651], [5.937, 2.732, 12.288], [6.524, 7.365, 9.892], [1.737, 2.535, 5.965], [1.404, 1.349, 7.041], [3.181, 6.99, 6.544], [0.777, 6.178, 9.853], [0.522, 5.616, 8.373], [4.098, 9.515, 7.165], [8.695, 0.063, 11.705], [3.12, 9.715, 12.849], [2.936, 9.624, 8.317], [5.341, 8.984, 8.054], [10.031, 4.957, 5.995], [10.2, 0.715, 11.808], [1.696, 6.51, 6.143], [0.962, 1.384, 11.014], [3.752, 8.825, 10.478], [7.325, 6.523, 12.487], [3.284, 7.019, 8.179], [5.412, 4.876, 8.05], [3.606, 10.166, 11.378], [0.493, 1.762, 9.524], [5.999, 4.981, 10.898], [1.871, 3.975, 6.733], [1.622, 4.772, 13.282], [6.883, 3.196, 5.769], [1.995, 8.634, 13.248], [2.091, 4.123, 11.868], [3.531, 8.483, 6.042], [1.178, 9.496, 14.374], [0.426, 2.668, 5.009], [4.511, 7.163, 13.561], [5.512, 3.273, 8.164], [0.095, 1.511, 7.996], [9.945, 6.682, 10.671], [7.532, 7.03, 15.576], [1.589, 5.068, 10.665], [0.887, 8.288, 12.149], [6.562, 4.777, 5.64], [5.023, 0.409, 11.59], [7.56, 0.696, 12.637], [8.881, 9.897, 9.017], [9.449, 0.382, 7.899], [4.343, 6.039, 5.964], [8.344, 2.953, 5.161], [5.994, 1.156, 12.699], [5.324, 2.841, 9.709], [4.843, 7.061, 11.969], [0.892, 5.282, 6.835], [4.426, 1.811, 5.922], [4.299, 2.592, 7.345], [5.72, 2.302, 5.074], [7.009, 1.771, 24.613], [0.065, 2.681, 20.863], [1.756, 0.627, 25.033], [-0.09, 8.053, 20.958], [3.508, 1.778, 24.613], [8.908, 9.343, 21.408], [4.861, 9.994, 15.47], [1.753, 5.881, 25.041], [0.006, 3.031, 23.034], [8.756, 8.321, 24.982], [5.387, 6.893, 20.789], [-0.064, 6.584, 19.33], [3.719, 3.037, 20.869], [5.261, 0.627, 25.036], [8.889, 3.134, 17.492], [0.376, 3.986, 19.242], [4.768, 4.104, 17.134], [7.144, 2.199, 21.054], [8.983, 1.658, 21.327], [0.004, 5.556, 23.226], [3.504, 7.031, 24.61], [1.607, 0.102, 19.658], [8.757, 9.688, 23.504], [3.976, 2.145, 17.155], [7.081, 8.682, 20.854], [5.364, 4.245, 21.38], [6.953, 5.365, 20.405], [7.239, 4.396, 15.701], [8.754, 5.879, 25.043], [0.005, 1.774, 24.614], [5.258, 9.692, 23.508], [5.122, 1.598, 21.197], [5.256, 5.883, 25.04], [5.185, 9.427, 21.398], [1.884, 6.89, 20.982], [1.761, 4.23, 21.387], [7.009, 0.306, 23.215], [5.256, 3.069, 24.988], [8.757, 3.066, 24.996], [1.755, 9.695, 23.504], [1.753, 8.322, 24.976], [0.005, 8.282, 23.023], [7.007, 7.028, 24.613], [0.005, 0.309, 23.218], [8.756, 4.438, 23.521], [7.016, 3.029, 23.034], [5.252, 8.323, 24.982], [3.412, 9.451, 19.585], [3.507, 8.283, 23.024], [7.043, 5.582, 18.254], [0.518, 2.501, 17.468], [0.309, 9.021, 19.247], [1.934, 1.704, 20.912], [5.08, 0.217, 19.5], [3.352, 4.72, 19.376], [7.011, 8.278, 23.026], [3.505, 5.555, 23.227], [3.101, 9.159, 16.159], [3.51, 0.309, 23.22], [5.256, 4.443, 23.518], [1.758, 3.068, 24.988], [6.993, 0.294, 20.061], [8.168, 6.999, 20.633], [4.841, 0.296, 17.455], [0.004, 7.03, 24.61], [6.235, 8.539, 18.954], [3.735, 7.979, 20.978], [8.755, 0.622, 25.034], [0.11, 6.504, 16.38], [7.008, 5.555, 23.226], [1.753, 4.442, 23.517], [3.508, 3.031, 23.031], [5.332, 5.894, 14.218], [0.348, 1.118, 15.982], [2.839, 7.301, 13.676], [3.137, 1.087, 15.445], [1.326, 2.712, 11.829], [7.317, 5.806, 14.328], [6.91, 3.39, 19.386], [0.601, 9.088, 16.855], [0.278, 3.749, 15.711], [6.591, 7.585, 17.39], [6.385, 9.059, 16.414], [1.582, 5.383, 19.776], [6.281, 2.248, 17.022], [0.549, 5.217, 14.806], [-0.1, 7.679, 17.735], [4.015, 2.006, 19.126], [5.1, 8.486, 14.226], [1.748, 10.398, 15.911], [3.46, 5.405, 17.246], [8.454, 4.279, 21.33], [4.752, 6.726, 17.199], [2.148, 6.458, 18.166], [1.52, 9.433, 21.404], [2.099, 0.81, 17.743], [9.358, 5.504, 14.111], [7.213, 3.684, 17.434], [2.612, 5.523, 15.722], [0.074, 1.436, 19.179], [2.332, 3.454, 17.322], [8.663, 7.952, 17.737]]}, "run_times": ["melt and quench of 2 cells with the learned potential PET-MAD, 64 runs (174 atoms): 2,181 to 5,642 s each on 4 vCPUs (AMD EPYC, Intel Xeon).", "r²SCAN relaxation, 128 runs (174 atoms): 111 to 949 s each on 16 vCPUs (AMD EPYC, Intel Xeon).", "HSE06 single point, 4 runs (174 atoms): 442 to 530 s each on 16 vCPUs (AMD EPYC)."]}